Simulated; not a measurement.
{"material": "A free film of rock salt (Fm-3m) MgO with (110) faces, 10 layers of cations thick, in a 2×2 cell, at its crystal's own lattice, with 2 × (O replaced by NH) on each face of the cell", "series": ["A free film of rock salt (Fm-3m) MgO with (110) faces, 10 layers of cations thick, in a 2×2 cell, at its crystal's own lattice, with both faces ended alike. What changes is the ending."], "method": "Plane-wave PAW DFT in VASP 6.6.1, with static nuclei and a 600 eV cutoff, on a neutral periodic film of Mg40O36N4H4 with 14 Å of vacuum and a dipole correction. It was cut from the crystal's r²SCAN+rVV10 structure (indexed on a cell of 4.187, 4.187 and 4.187 Å at 90.0°, 90.0° and 90.0°), with a face of 5.921 × 8.374 Å at 90.0°. Energies are on a 3×1 k-mesh that is shifted off Γ. Levels are on a 3×2 one with Γ, which can miss a band's edge, and so are HSE06's energies, as differences from r²SCAN+rVV10's. One-shot HSE06 is HSE06's energy and levels on r²SCAN+rVV10's orbitals, without self-consistency. There is no vibrational energy, substrate or electrode. The learned potential PET-MAD, with an electrostatic term of ours, relaxed 519 arrangements of a face on 1 cut of the crystal, with the inside held, and then 37 whole films. It also relaxed 4 starts made from the forms that like films take at another thickness or strain, in a smaller cell or in a like compound, or with one of its own faces on both sides. With steps from PET-MAD, r²SCAN+rVV10 relaxed 4 structures, and this is the lowest that keeps the phase. The others ended +0.05, +0.09 and +0.32 eV from it. No larger cell was searched, and no other phase unless this film or a like one fell into it. Its cations were cut only as they can be in the face's smallest cell. Every atom was free, with no symmetry. The other functionals' values are single points on that structure and on its crystal's. By our own marks, a film keeps its phase if at most a twentieth of its middle layers' bonds break, as few are new, and as vectors they lie within 0.35 Å of the crystal's on average. A bond that moves by over 1.2 Å counts as broken.", "known_errors": ["We have no measured energy for this sort of ending.", "The crystals' ionisation energies in HSE06, one-shot or self-consistent, against 9 from photoemission on oxides and GaN: 7% off on average (our mark is 10%), and 3 are too large in size; the changes between them are 71% off (mark 50%), and 24 of 27 go the right way. This missed our marks.", "A search with twice the effort, from another seed, found a lower form, by over 0.02 J/m², in 3 of 34 films with an ending or moved ions that keep their phase. The largest gain was 0.09 J/m², or 8% of their mean surface energy.", "The records give the forms so found, but a film with no such start may have missed as much.", "With hydrogen on the faces, the levels depend on which of several nearly tied arrangements is lowest. In 33 of our first 94 watered films with several forms, those within 0.1 eV of each other differed by over 0.5 eV in the vacuum's step, and by up to 1.9 eV, or 30% of an ionisation energy.", "In PBEsol, Quantum ESPRESSO's energies for each area differ from VASP's by 1.1% on average, in 82 of our bare films.", "On average over the 12 of our bare MgO films that had both, one-shot HSE06 differs from self-consistent HSE06 by 0.3% in the energy for each area, +0.18 eV (+3.1%) in the ionisation energy and +0.05 eV (+1.3%) in the gap."], "thickness_at_the_crystal's_density_nm": 1.48, "r²SCAN+rVV10_phase": "Of the 144 bonds that its middle has as cut, it has broken 0, and it has made 0 new. As vectors they lie 0.02 Å from the crystal's. The coordination there is 6.0. So it keeps its phase.", "energies": {"about": "The film's energy over that of its crystal and the gases, for the area of its two faces, so it's their mean. The cell takes up 4 NH3 and gives off 4 H2O, as free molecules at 0 K.", "surface_energy_J_per_m2": {"r²SCAN+rVV10": 3.541, "r²SCAN": 3.378, "PBEsol": 3.128, "LDA": 3.298, "one-shot HSE06": 3.214, "spread_as_percent_of_the_main_value": 12}, "the_compound's_usual_phase": "rock salt (Fm-3m)", "the_film's_energy_over_that_phase's_crystal_and_the_gases_meV_per_cation": {"r²SCAN+rVV10": 547.9, "r²SCAN": 522.8, "PBEsol": 483.9, "LDA": 510.3, "one-shot HSE06": 497.3}, "coverage": "4.03 × (O replaced by NH) per nm²", "energy_of_the_change_from_the_bare_film_eV": {"for": "each (O replaced by NH)", "r²SCAN+rVV10": 1.295, "r²SCAN": 1.331, "PBEsol": 1.18, "LDA": 1.156, "one-shot HSE06": 1.243, "methods_agree_on_the_sign": "yes"}}, "r²SCAN+rVV10_stress": {"about": "The film's stress beyond its crystal's, as the mean of its two faces. It's positive where a face would shrink, and x is along the cell's first axis.", "surface_stress_N_per_m": {"xy": 0.0}}, "levels_eV": {"about_the_edges": "Against the vacuum beside each face. The film's own edges are its last filled and first empty levels, wherever in the film they lie. The crystal's edges are those of the bulk, placed by the mean potential at the middle layers' cations, so they leave out surface states and confinement.", "the_film's_own_edges": {"r²SCAN+rVV10": {"top": {"ionisation_energy": 3.99, "electron_affinity": 2.15}, "bottom": {"ionisation_energy": 4.21, "electron_affinity": 2.37}, "gap": 1.84}, "one-shot HSE06": {"top": {"ionisation_energy": 4.59, "electron_affinity": 2.07}, "bottom": {"ionisation_energy": 4.81, "electron_affinity": 2.28}, "gap": 2.52}}, "the_crystal's_edges": {"r²SCAN+rVV10": {"top": {"ionisation_energy": 5.87, "electron_affinity": 0.12}, "bottom": {"ionisation_energy": 6.09, "electron_affinity": 0.34}, "gap": 5.75}, "one-shot HSE06": {"top": {"ionisation_energy": 6.65, "electron_affinity": 0.05}, "bottom": {"ionisation_energy": 6.87, "electron_affinity": 0.27}, "gap": 6.6}}, "change_in_the_crystal's_ionisation_energy_from_the_bare_film_as_the_faces'_mean": {"r²SCAN+rVV10": 0.17, "one-shot HSE06": 0.17, "methods_agree_on_the_sign": "yes"}}, "r²SCAN+rVV10_structure": {"about": "Coordinations are Hoppe's effective ones, with their weighted bond lengths. An anion's charge is Bader's, with its hydrogens'. A face's anions are those down to 1.2 Å under its outer layer of cations.", "space_group_within_0.05_A": "Pc", "its_cut_leaves_two_like_faces": true, "the_crystal": {"coordination": 6.0, "bond_A": 2.093, "bader_charge_e": 1.67, "anions": ["4 O on 6 cations at 2.09 Å, -1.67 e"]}, "layers_of_cations_from_the_top": {"coordination": [3.9, 5.9, 6.0, 6.0, 6.0, 6.0, 6.0, 6.0, 5.9, 3.9], "bond_A": [2.044, 2.097, 2.093, 2.093, 2.093, 2.093, 2.093, 2.094, 2.101, 2.047], "bader_charge_e": [1.63, 1.66, 1.67, 1.67, 1.67, 1.67, 1.67, 1.67, 1.66, 1.63]}, "spacings_between_them_A": [1.287, 1.573, 1.445, 1.497, 1.469, 1.496, 1.448, 1.564, 1.302], "their_changes_from_the_crystal's_percent": [-13.0, 6.2, -2.4, 1.1, -0.8, 1.0, -2.2, 5.7, -12.0], "each_face's_anions_and_any_foreign_ones_inside": {"top": ["2 NH on 4 cations at 2.16 Å, -1.58 e", "2 O on 4 cations at 2.01 Å, -1.64 e"], "bottom": ["2 NH on 4 cations at 2.16 Å, -1.59 e", "2 O on 4 cations at 2.02 Å, -1.64 e"]}, "cell_A": [[5.921, 0.0, 0.0], [0.0, 8.374, 0.0], [0.0, 0.0, 29.1]], "fractional_positions": {"H": "0.3878 0.2499 0.7589; 0.8873 0.7500 0.7589; 0.3799 0.0000 0.2411; 0.8799 0.0000 0.2411", "N": "0.9992 0.7500 0.7321; 0.4992 0.2499 0.7321; 0.7486 0.0000 0.2639; 0.2486 0.0000 0.2639", "O": "0.0060 0.2499 0.7247; 0.5060 0.7500 0.7247; 0.7510 0.4981 0.6762; 0.2510 0.5018 0.6762; 0.2510 0.9981 0.6761; 0.7510 0.0018 0.6761; 0.5011 0.2499 0.6259; 0.0011 0.7500 0.6259; 0.0017 0.2499 0.6249; 0.5017 0.7500 0.6249; 0.2511 0.5000 0.5744; 0.7511 0.5000 0.5744; 0.2511 0.0000 0.5744; 0.7511 0.0000 0.5744; 0.5011 0.2499 0.5238; 0.0011 0.7501 0.5238; 0.0011 0.2499 0.5235; 0.5011 0.7501 0.5235; 0.7510 0.5000 0.4729; 0.2510 0.5000 0.4729; 0.7511 0.0000 0.4726; 0.2511 0.0000 0.4726; 0.5009 0.2495 0.4219; 0.0009 0.7505 0.4219; 0.5009 0.7505 0.4219; 0.0009 0.2495 0.4219; 0.7507 0.5000 0.3716; 0.2507 0.5000 0.3716; 0.7509 0.0000 0.3704; 0.2509 0.0000 0.3704; 0.0004 0.7492 0.3200; 0.5004 0.2507 0.3200; 0.5004 0.7493 0.3200; 0.0004 0.2507 0.3200; 0.2500 0.5000 0.2716; 0.7500 0.5000 0.2716", "Mg": "0.0025 0.4905 0.7228; 0.5025 0.5094 0.7228; 0.0025 0.0094 0.7228; 0.5025 0.9905 0.7227; 0.7476 0.2499 0.6796; 0.2476 0.7500 0.6796; 0.2526 0.2499 0.6774; 0.7526 0.7500 0.6774; 0.0009 0.4993 0.6245; 0.5009 0.5006 0.6245; 0.0009 0.0006 0.6245; 0.5009 0.9993 0.6245; 0.7514 0.2499 0.5750; 0.2514 0.7500 0.5750; 0.2509 0.2499 0.5747; 0.7509 0.7500 0.5747; 0.0011 0.4999 0.5235; 0.5011 0.5000 0.5235; 0.0012 0.0000 0.5233; 0.5012 0.9999 0.5233; 0.7511 0.2498 0.4730; 0.2511 0.7502 0.4730; 0.2510 0.2498 0.4729; 0.7510 0.7502 0.4729; 0.5008 0.5000 0.4218; 0.0008 0.5000 0.4218; 0.5010 0.0000 0.4213; 0.0010 0.0000 0.4213; 0.2510 0.7502 0.3718; 0.7510 0.2497 0.3718; 0.7509 0.7502 0.3718; 0.2509 0.2497 0.3718; 0.0001 0.5000 0.3189; 0.5001 0.5000 0.3189; 0.5042 0.0000 0.3171; 0.0042 0.0000 0.3171; 0.2487 0.7416 0.2733; 0.7487 0.7416 0.2733; 0.7486 0.2584 0.2733; 0.2486 0.2584 0.2733"}}, "run_times": ["a search of the faces with the learned potential PET-MAD, 5 runs (20 to 84 atoms): 69 to 308 s each on 16 vCPUs (AMD EPYC, Intel Xeon).", "relaxations with the learned potential PET-MAD, 3 runs (84 atoms): 25 to 59 s each on 8 vCPUs (AMD EPYC, Intel Xeon).", "a film's PBEsol single point in Quantum ESPRESSO (20 atoms): 116 s on 16 vCPUs (AMD EPYC).", "a crystal's PBEsol single point in Quantum ESPRESSO (2 atoms): 17 s on 8 vCPUs (AMD EPYC)."]}